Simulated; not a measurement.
{"formula": "Ca3SnO", "space_group": "Pm-3m", "property": "point defect", "of": {"defect": "N on Sn's site"}, "method": {"name": "HSE06 supercell at one k-point, with the atoms held where r²SCAN left them after a search in PBEsol, and corrected for its size", "program": "VASP 6.6.1, with our DFT code for the band gap and the permittivities, our DFT code for the step to the valence-band top, and pydefect 0.10.1 for the correction", "known_error": "Twenty donors' levels were 0.13 eV from measured ones on average, but the eight deeper than 0.1 eV were 0.3 off and the worst 1.2. Any check of this hybrid's levels against measurement, here or in the notes, used r²SCAN's step from the supercell's highest filled level to the valence-band top. None was repeated with the hybrid's own step, which is used here. That step is calculated in our DFT code, and is taken to be the same in VASP."}, "notes": ["Charges from +1 to −1 were calculated, in a supercell of 50 atoms whose images lie 10.8 Å apart. There, at one mean-value k-point, away from Γ, VASP relaxed eight defect structures with PBEsol, and then, with r²SCAN, the best at each charge that the defect held. A relaxation stops, often at its first step in the second functional, once it is predicted to gain under 4 meV more in the first or 8 meV in the second, and that gain is counted. One that runs out of steps may have up to 50 meV left. The size correction (after Kumagai and Oba) uses a static permittivity of 26, from our DFT code's perturbation theory with r²SCAN. That functional gives this crystal a direct gap of only 0.14 eV, so the permittivity is a rough one, from a coarse k-mesh that avoids the points of high symmetry.", "Only the nearest neighbours are listed, so longer bonds may be left out.", "The values leave out spin–orbit coupling.", "The remaining notes are on the crystal's structure and ground state.", "With spin–orbit coupling a gap in r²SCAN is usually too narrow, so it needn't be nearer the real one than the gap without."], "caution": "Some of these results are doubtful; see the notes after them.", "values": {"host_band_gap_eV": 0.37, "stable_charges": [1, 0], "further_charges_may_be_stable": true, "transition_levels": [{"charges": "+1/0", "above_valence_band_eV": 0.32, "below_conduction_band_eV": 0.05}]}, "structure": {"cell": {"a": 4.817}, "sites": [["Ca", "3c", 0, 0.5, 0.5], ["Sn", "1a", 0, 0, 0], ["O", "1b", 0.5, 0.5, 0.5]], "relaxed_in": "r²SCAN", "starting_structure": "a measured one from the Crystallography Open Database"}, "ground_state": {"method": "r²SCAN", "program": "our DFT code", "energy_above_hull_meV_per_atom": 0, "magnetic_order": "none"}, "notes_on_the_results": {"notes": ["VASP then ran HSE06 on two of the defect's structures and on the perfect cell, with the atoms held. Those are the states that were stable in r²SCAN or might become so, and the hybrid hasn't tested any other charge. The valence-band top is the perfect cell's highest level, moved by HSE06's own step from its k-point to the true top, and the gap of 0.4 eV is HSE06's by our DFT code. The step from the perfect cell's highest filled level to the valence-band top is 0.69 eV, by two HSE06 runs in our DFT code on r²SCAN's structures: the perfect supercell at its one k-point, and the crystal's own cell on a k-mesh. Having only one k-point shifts that level, usually downwards through the exact exchange, and counting the step from it cancels that error.", "As the Fermi level rises through the gap, the defect's charge goes from +1 to 0. (+1/0) lies 0.32 eV above the valence-band top and 0.05 eV below the conduction-band bottom. No negative state was found to be stable in the gap.", "Counting from the valence-band top, the study from r²SCAN's energies, in the same gap, has (+1/0) at 0.27 eV.", "At a charge of +1, it has 4 Ca at 2.41 Å, where Sn had 12 Ca at 3.41 Å (of which 8 Ca are now 3.72 to 4.66 Å away), and lies 1.4 Å off the site. At a charge of 0, with one unpaired electron and 48% of the atoms' spin on one N, it has 4 Ca at 2.35 to 2.38 Å, where Sn had 12 Ca at 3.41 Å (of which 8 Ca are now 3.72 to 4.76 Å away), and lies 1.6 Å off the site.", "At a charge of −1 the extra electrons spread widely from each of the search's usual starting structures that settled in PBEsol, whose conduction band lies too low. So three distorted starting structures were relaxed again at a k-point where that band lies 0.33 eV higher. None gave a settled structure with those electrons localised in the gap. A DX centre isn't ruled out.", "The remaining notes are on the crystal's structure and ground state.", "In r²SCAN, a gap as narrow as this crystal's is often half the real one, or less."]}, "run_times": {"this_property": ["Our DFT code, HSE06 single point (5 atoms, 128 k-points): 9 s on 16 vCPUs (AMD EPYC).", "Our DFT code, HSE06 single point with band energies, 4 runs (5 atoms, 128 k-points, bands at 2 k-points): 16 to 19 s each on 16 vCPUs (AMD EPYC), summing to 69 s.", "Our DFT code, r²SCAN single point with band energies (5 atoms, 256 k-points, bands at 4 k-points): 5 s on 4 vCPUs (AMD EPYC).", "Our DFT code, r²SCAN DFPT permittivity and Born charges with their ground state (5 atoms, 5×5×5 k-mesh): 31 s on 4 vCPUs (AMD EPYC).", "Our DFT code, r²SCAN DFPT Γ-point phonons with their ground state (5 atoms, 5×5×5 k-mesh): 1.7 min on 4 vCPUs (AMD EPYC).", "pydefect, finite-size charge corrections, 8 runs: 2 to 3 s each on 4 vCPUs (AMD EPYC), summing to 19 s.", "Our DFT code, HSE06 single point of the perfect supercell for the step to the valence-band top (50 atoms, 1 k-point): 22 s on 16 vCPUs (Intel Xeon).", "Our DFT code, HSE06 single point with band edges for the step to the valence-band top (5 atoms, 125 k-points): 9 s on 16 vCPUs (Intel Xeon).", "Its runs, timed or not, include those on the perfect crystal, and the semilocal search for the defect's structures."]}}